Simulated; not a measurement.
{"formula": "NiCr3(SO4)6", "space_group": "R3", "property": "magnetic ground state among collinear orders", "method": {"name": "r²SCAN", "program": "dft", "known_error": "On oxides and halides that come out as metals without a U in our tests, it told rightly whether a magnet has a net moment or is an antiferromagnet in 25 of 44, and gave moments to 32 of 38 that have no magnetic order. Its competing phases and elements may have used any of our builds. Put on one zero, their energies agreed within 0.13 meV per atom in nine of ten, but about one magnetic run in fifty ended in another state."}, "notes": ["The moments are spins alone, and a site's is that within a sphere whose radius is about 0.4 of its atom's shortest bond.", "A label such as Cr1 counts that element's sites, in the structure's order.", "The polarisation is averaged over about 0.1 eV.", "Without a U, r²SCAN can turn an insulating oxide or halide with moments into a metal.", "r²SCAN can give a metal moments that are too large, or that the real one lacks, and can choose the wrong order."], "caution": "Some of these results are doubtful; see the notes after them.", "structure": {"cell": {"a": 8.129, "c": 22.02}, "sites": [["Ni", "3a", 0, 0, -0.0003], ["Cr", "3a", 0, 0, 0.2063], ["Cr", "3a", 0, 0, 0.4936], ["Cr", "3a", 0, 0, 0.6994], ["S", "9b", 0.002, 0.7116, 0.0991], ["S", "9b", 0.0491, 0.3776, 0.2673], ["O", "9b", -0.0097, 0.1924, 0.5424], ["O", "9b", 0.0427, 0.8312, 0.4415], ["O", "9b", 0.0856, 0.8592, 0.7497], ["O", "9b", 0.0874, 0.8557, 0.0518], ["O", "9b", 0.1408, 0.6828, 0.824], ["O", "9b", 0.1626, 0.4647, 0.9287], ["O", "9b", 0.1886, 0.4307, 0.6142], ["O", "9b", 0.197, 0.443, 0.3159]], "relaxed_in": "r²SCAN", "starting_structure": "a calculated one from the Materials Project"}, "values": {"magnetic_order": "ferrimagnetic", "kind_of_order_is_decided_in_this_method": true, "net_moment_μB_per_formula_unit": 6.0, "magnetisation_T": 0.17, "site_moments_μB": {"Ni": -1.79, "Cr1": 2.34, "Cr2": 2.24, "Cr3": 2.19, "O4": -0.04}, "spin_polarisation_at_fermi_level_percent": 100, "whole_band_gap_of_the_insulating_spin_eV": 3.46, "list_of_orders": [{"order": "the ground state's order (spins opposed in none of the Cr2–Cr3 pairs at 4.52 Å, all of the Cr1–Ni pairs at 4.53 Å, all of the Cr3–Ni pairs at 4.74 Å and none of the Cr1–Cr2 pairs at 4.80 Å)", "energy_meV_per_magnetic_atom": -1.9}, {"order": "parallel spins", "energy_meV_per_magnetic_atom": 0}, {"order": "spins opposed in none of the Cr2–Cr3 pairs at 4.52 Å, all of the Cr1–Ni pairs at 4.53 Å, 2/3 of the Cr3–Ni pairs at 4.74 Å and 1/3 of the Cr1–Cr2 pairs at 4.80 Å", "energy_meV_per_magnetic_atom": 5.5}, {"order": "spins opposed in all of the Cr2–Cr3 pairs at 4.52 Å, all of the Cr1–Ni pairs at 4.53 Å, 2/3 of the Cr3–Ni pairs at 4.74 Å and 2/3 of the Cr1–Cr2 pairs at 4.80 Å", "energy_meV_per_magnetic_atom": 11.0}]}, "ground_state": {"method": "r²SCAN", "program": "dft", "energy_above_hull_meV_per_atom": 10}, "notes_on_the_results": {"notes": ["By their coarse meshes of k-points, the list's energies can be several meV off.", "Spins are parallel out to 4.53 Å, and opposed in all of the Cr1–Ni pairs at 4.55 Å and in all of the Cr3–Ni pairs at 4.75 Å.", "This is the lowest state found from 37 collinear starts. The list's distances and energies, per Ni or Cr atom, are from rougher runs with fewer k-points, on the structure relaxed from parallel spins. With the two compared states relaxed and with the full k-points, this state lies 4.9 meV per Ni or Cr atom below parallel spins. The list leaves out further states, from +8.9 up.", "The ground state's Fermi level lies less than 0.1 eV below a gap of about 2.6 eV, with 1 hole between them for every 34 atoms. A functional without exact exchange, or a high symmetry, can spread out a carrier that the real crystal traps. It is a half-metal, with its gap in the minority spin."]}}